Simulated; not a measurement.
{"formula": "Ti8Ni3Pd", "space_group": "P4/mmm", "property": "electric field gradients and quadrupole couplings", "method": {"name": "r²SCAN", "program": "our DFT code", "known_error": "In our tests on 74 crystals, 83 quadrupole couplings of various elements lay typically 10% from the measured ones, and within 25% four times in five, though small ones can be far off."}, "notes": ["The gradients are for atoms at rest. Vzz is the tensor's principal value of largest size. A coupling is the size of eQVzz/h, for the isotope's tabulated quadrupole moment Q (Stone, IAEA, INDC(NDS)-0833, 2021). A site's number counts its element's sites in the structure's order.", "The gradient at Pd is what is left of large parts that cancel. In our repeats of gradients over 0.3 × 10²¹ V/m² that passed our other checks, our DFT code's and VASP's sizes differed by over a quarter at 3 of 36 sites of Pd and 12 of 55 of Pt."], "caution": "Some of these results are doubtful; see the notes after them.", "values": {"sites": {"Ti1": {"Vzz_1e21_V_per_m2": 1.78, "asymmetry": 0.0, "Vzz_axis": "along c", "isotope": "49Ti", "quadrupole_coupling_size_MHz": 10.6, "highest_NQR_line_MHz": 2.28}, "Ti2": {"Vzz_1e21_V_per_m2": 2.21, "asymmetry": 0.0, "Vzz_axis": "along c", "isotope": "49Ti", "quadrupole_coupling_size_MHz": 13.2, "highest_NQR_line_MHz": 2.83}, "Ti3": {"Vzz_1e21_V_per_m2": 1.78, "asymmetry": 0.0, "Vzz_axis": "along c", "isotope": "49Ti", "quadrupole_coupling_size_MHz": 10.6, "highest_NQR_line_MHz": 2.27}, "Ti4": {"Vzz_1e21_V_per_m2": 0.96, "asymmetry": 0.0, "Vzz_axis": "along c", "isotope": "49Ti", "quadrupole_coupling_size_MHz": 5.75, "highest_NQR_line_MHz": 1.23}, "Ni1": {"Vzz_1e21_V_per_m2": -1.94, "asymmetry": 0.0, "isotope": "61Ni", "quadrupole_coupling_size_MHz": 7.61, "highest_NQR_line_MHz": 3.81}, "Ni2": {"Vzz_1e21_V_per_m2": -2.0, "asymmetry": 0.0, "isotope": "61Ni", "quadrupole_coupling_size_MHz": 7.83, "highest_NQR_line_MHz": 3.92}, "Pd": {"Vzz_1e21_V_per_m2": -4.27, "asymmetry": 0.0, "isotope": "105Pd", "quadrupole_coupling_size_MHz": 68.1, "highest_NQR_line_MHz": 20.4}}}, "structure": {"cell": {"a": 3.008, "c": 19.658}, "sites": [["Ti", "2g", 0, 0, 0.1678], ["Ti", "2g", 0, 0, 0.3215], ["Ti", "2h", 0.5, 0.5, 0.077], ["Ti", "2h", 0.5, 0.5, 0.4125], ["Ni", "1a", 0, 0, 0], ["Ni", "2h", 0.5, 0.5, 0.245], ["Pd", "1b", 0, 0, 0.5]], "relaxed_in": "r²SCAN", "starting_structure": "a guess, made by putting other elements into another crystal's structure, and relaxing or resizing it with learned potentials"}, "ground_state": {"method": "r²SCAN", "program": "our DFT code", "energy_above_hull_meV_per_atom": 2, "magnetic_order": "none"}, "notes_on_the_results": {"notes": ["The gradient at Ni1 and Ni2 is less sure than the known error says. In our repeats of gradients over 0.3 × 10²¹ V/m² that passed our other checks, our DFT code's and VASP's sizes differed by over a quarter at 17 of 48 sites of Ni and 12 of 44 of Ir, against 4% of all others.", "At Ni1, Ni2 and Pd, a coarser mesh of k-points may change the gradient by up to a quarter, or by 0.04 × 10²¹ V/m² where it is small."]}, "run_times": {"this_property": ["Our DFT code, r²SCAN single point with electric field gradients (12 atoms, 1,024 k-points): 16 s on 16 vCPUs (AMD EPYC).", "Our DFT code, r²SCAN single point with electric field gradients (12 atoms, 512 k-points): 27 s on 4 vCPUs (AMD EPYC).", "Together these used 6.1 vCPU-minutes."]}}